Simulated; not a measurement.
{"formula": "Y2Ir3PdSi4", "space_group": "P-4m2", "property": "optical response and colour of a metal", "method": {"name": "r²SCAN", "program": "dft", "known_error": "In our tests on 21 metals, its reflectance near 633 nm missed the measured one by 4 percentage points in the median, but by 19 to 28 in copper, TiN and AuAl₂, and in an earlier test by 38 in VN."}, "notes": ["The spectrum is that of independent particles, without local fields or spin–orbit coupling. The free electrons' damping isn't calculated, but taken as 0.1 eV. The transitions between bands are smeared by 0.1 eV, and their lifetimes, which would smooth peaks and dips, are left out.", "A reflectance is a flat surface's at normal incidence, and the colour is that of its mirror reflection in daylight. They and ε are means over polarisations. The film is free-standing and has that mean ε, and the sunlight is AM1.5G. The sphere is far smaller than the wavelength, and a value for a range is a mean over photon energy.", "The lowest plasmon is taken as the first energy at which ε₁ rises through zero with an ε₂ under 2, or under 5 if that zero is sharp. The strongest peak of energy loss can lie far higher. Over 8 eV ε₁ often grazes zero, so the plasmon can be many eV wide, and another zero could have counted. Its energy hasn't been tested against measurement."], "structure": {"cell": {"a": 4.104, "c": 9.918}, "sites": [["Y", "2g", 0, 0.5, 0.258], ["Ir", "1a", 0, 0, 0], ["Ir", "2g", 0, 0.5, 0.6275], ["Pd", "1b", 0.5, 0.5, 0], ["Si", "1c", 0.5, 0.5, 0.5], ["Si", "1d", 0, 0, 0.5], ["Si", "2g", 0, 0.5, 0.8643]], "relaxed_in": "r²SCAN", "starting_structure": "a calculated one from the Alexandria database"}, "values": {"unscreened_plasma_energy_of_free_electrons_eV": 4.07, "least_unscreened_plasma_energy_over_polarisations_eV": 2.29, "polarisation_of_plasmon_and_onset": "across c", "lowest_plasmon_eV": 19.24, "interband_onset_eV": null, "reflectance_percent": {"450 nm": 41, "550 nm": 52, "633 nm": 58, "650 nm": 59}, "permittivity_at_633_nm": {"ε1": -6.6, "ε2": 14}, "interband_ε2": {"0.5 eV": 50, "0.75 eV": 53, "1 eV": 46, "1.25 eV": 34, "1.5 eV": 23, "2 eV": 13, "3 eV": 8.0, "5 eV": 8.2}, "plasmonic_quality_−ε1/ε2_at_633_nm": 0.46, "colour_CIELAB": {"L*": 77, "a*": 0, "b*": 11, "C*": 11}, "sunlight_absorbed_by_an_opaque_piece_percent": 41, "daylight_through_a_10_nm_film_percent": 34, "width_of_hyperbolic_range_eV": 0.0, "absorption_of_a_small_sphere_in_water_um2_per_um3": {"400 to 700 nm": 23, "700 to 1350 nm": 5.3}, "mean_interband_ε2_from_800_to_2500_nm": 42}, "ground_state": {"method": "r²SCAN", "program": "dft", "energy_above_hull_meV_per_atom": 43, "magnetic_order": "none"}, "notes_on_the_results": {"notes": ["The free electrons' plasma energy is 4.07 eV (4.7 across c and 2.3 along c). The plasmon is given for light polarised across c, where the crystal conducts best. That polarisation's ε₁ first rises through zero at 2.87 eV, but with an ε₂ of 8.9 that is too damped to count as a plasmon. The lowest zero that is sharp, or has little loss, is the plasmon at 19.24 eV.", "Up to 8 eV, the mean ε₂ of the transitions between bands has a local peak of 9.5 at 4.4 eV. For light polarised across c, the ε₂ of the transitions between bands is already over 1 at 0.3 eV, the lowest energy that is looked at, so no onset is given. A clear window, in which it stays under 1 just above the plasmon, is looked for only where the plasmon lies under 5 eV.", "At 633 nm, by axis, ε is −4.0 + 12i across c and −12 + 19i along c. Depending on the polarisation, it reflects 54% across c and 67% along c, a contrast of 14 points by the unrounded values.", "The absorption of a small sphere of it in water has no strong, clear peak between 0.5 and 5 eV. The sphere's plasmon needs ε₁ near −3.5 and a small ε₂.", "From 5.65 eV to 6.62 eV, ε₁ is negative for one polarisation and positive for another, and that is the widest of several such stretches. But to count as hyperbolic it has to be larger in size than ε₂ in both, and no such range is 0.05 eV wide. Within that stretch it comes nearest at 6.12 eV, where ε is 2.3 + 6.8i across c and −0.84 + 7.0i along c."]}, "run_times": {"this_property": ["r²SCAN single point with independent-particle optics (10 atoms, 384 k-points, 192-point k-mesh for the optics, 137 bands, k·p interpolation between the k-points): 77 s on 4 vCPUs (AMD EPYC)."]}}